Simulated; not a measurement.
{"formula": "MgCrN2", "space_group": "P6_3/mmc", "property": "relaxed structure and formation energy", "method": {"name": "r²SCAN", "program": "dft", "known_error": "On compounds other than oxides and halides in our tests, it missed measured formation enthalpies by 0.06 eV per atom and volumes by 1.6% on average. Its competing phases and elements may have used any of our builds. Put on one zero, their energies agreed within 0.13 meV per atom in nine of ten, but about one magnetic run in fifty ended in another state."}, "notes": ["A learned potential took the relaxation's first steps, and DFT finished it. No distortion of lower symmetry was looked for, except any that an order of spins or orbitals brings, so the crystal may be unstable against one.", "The hull is built from a list of measured and predicted phases of these elements, in the same method. Most of those were relaxed by a learned potential and then loosely by DFT, which in a few left the potential's cell as it was.", "In our tests the cohesive energies of 22 transition metals missed by 0.4 eV per atom on average, and a compound carries its elements' errors in proportion.", "The formation energy is relative to hcp Mg, antiferromagnetic bcc Cr and N₂ molecules.", "A non-collinear magnetic order, of which none was calculated, may be lower.", "Its gap is called direct or indirect in the zone of the magnetic cell, which is 4 times as large as the crystal's primitive cell and folds its bands.", "r²SCAN can choose the wrong magnetic order, or give one to a crystal that really has none."], "caution": "Some of these results are doubtful; see the notes after them.", "structure": {"cell": {"a": 2.801, "c": 10.203}, "sites": [["Mg", "2a", 0, 0, 0], ["Cr", "2c", "1/3", "2/3", 0.25], ["N", "4f", "1/3", "2/3", 0.634]], "relaxed_in": "r²SCAN", "before_relaxation": {"source": "a calculated one from the Open Quantum Materials Database", "space_group": "P6_3/mmc", "cell": {"a": 2.782, "c": 10.227}, "sites": [["Mg", "2a", 0, 0, 0], ["Cr", "2c", "1/3", "2/3", 0.25], ["N", "4f", "1/3", "2/3", 0.6336]]}}, "values": {"formation_energy_eV_per_atom": -0.819, "energy_above_hull_meV_per_atom": 54, "cohesive_energy_eV_per_atom": 4.51, "band_gap_eV": 0.34, "gap_is_direct": false, "least_direct_gap_eV": 0.71, "density_g_per_cm3": 5.0, "volume_Å3_per_atom": 8.67, "magnetic_order": "antiferromagnetic", "kind_of_order_is_decided_in_this_method": true, "net_moment_μB_per_formula_unit": 0.0, "dimensions_of_bonding": 3, "is_polar": false, "nearest_neighbours_Å": {"Cr–N": 2.0, "Mg–N": 2.12}, "neighbours": {"Mg": "6 N at 2.12 Å [MgN₆ octahedron, angles 83 to 97°]", "Cr": "6 N at 2.00 Å and 6 Cr at 2.80 Å [CrN₆ trigonal prism]", "N": "3 Cr at 2.00 Å and 3 Mg at 2.12 Å"}, "shortest_distances_of_other_pairs_Å": {"Mg–Mg": 2.8, "Mg–Cr": 3.02}, "lowest_mixture_of_other_formulas": [{"formula": "Mg3CrN4", "space_group": "Pmn2_1", "share_of_atoms": 0.667, "formation_energy_eV_per_atom": -0.878, "structure_is_from": "Alexandria"}, {"formula": "CrN", "space_group": "Fm-3m", "share_of_atoms": 0.333, "formation_energy_eV_per_atom": -0.862, "structure_is_from": "the Materials Project"}], "energy_above_that_mixture_meV_per_atom": 54}, "notes_on_the_results": {"notes": ["Through its 6 N, Mg shares edges with 6 Mg and 6 Cr, and corners with 6 Cr. Through its 6 N, Cr shares edges with 6 Mg and 6 Cr, and corners with 6 Mg.", "Another structure of this formula, one built by analogy with a form of MgMnN₂, in space group C2/m, lies 19 meV per atom below the crystal. That structure has a formation energy of −0.838 eV per atom and 9.1 Å³ per atom, and is listed with 4 atoms in its primitive cell. On its own mesh of k-points, that structure's gap is zero in r²SCAN (a full calculation may find another magnetic order, and a gap that differs by about 1 eV).", "The relaxed crystal is itself among the listed phases, one built by analogy with a form of MgMoN₂.", "Without a U, the gap in r²SCAN of a compound with moments on an open d shell can be several times too narrow."]}, "run_times": {"relaxation_and_ground_state": ["The learned potential PET-OMat, first guess at the structure, which DFT may not use (8 atoms): 9 s on 4 vCPUs (AMD EPYC).", "r²SCAN single point, 18 runs: from 4 s (8 atoms, 432 k-points, light settings) to 12 s (8 atoms, 784 k-points, spin-polarised, light settings) on 4 vCPUs (AMD EPYC), summing to 2.4 min.", "r²SCAN single point, 13 runs: from 8 s (16 atoms, 288 k-points, spin-polarised, light settings) to 20 s (32 atoms, 192 k-points, spin-polarised) on 16 vCPUs (AMD EPYC), summing to 2.6 min.", "r²SCAN relaxation, 2 runs (8 atoms, 6 steps): 8 s (300 k-points) and 9 s (363 k-points) on 4 vCPUs (AMD EPYC).", "r²SCAN relaxation, 8 runs (spin-polarised): from 10 s (8 atoms, 676 k-points, 7 steps) to 30 s (32 atoms, 64 k-points, 7 steps) on 16 vCPUs, summing to 2.4 min.", "r²SCAN single point with band energies, 3 runs (32 atoms, 192 k-points, spin-polarised): from 19 s (bands at 6 k-points) to 39 s (bands at 120 k-points) on 16 vCPUs (AMD EPYC), summing to 89 s.", "Together these used 1.9 vCPU-hours."]}}